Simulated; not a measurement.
{"material": "amorphous SiO₂/largely crystalline HfO₂ with an oxide layer of 75% Ge and 25% Sc", "family": "dipole layers between amorphous silica and largely crystalline hafnia", "design": {"dopant": "Ge", "codopant": "Sc", "share": 25}, "added_cations_1e14_per_cm2": {"Ge": 5.44, "Sc": 1.81}, "method": "Learned potentials made this structure. NEP89 quenched the two films, and PET-MAD relaxed them, and then, with every mass set to 25 u, melted the middle of the stack at 5000 K, held it at 3200 K for 4.5 ps, cooled it to 1400 K in 9 ps and then to 100 K, and relaxed it. r²SCAN at 500 eV (PAW, Γ point, dipole correction) then relaxed it for up to 12 steps, towards 0.12 eV/Å. Atoms tagged 0 stayed where the potentials put them, and those tagged 2 moved as one body. The undoped stacks' and crystalline oxides' values were calculated beforehand in the DFT code, with the same PAW files. A threshold shift is the vacuum step of a blank, which is the same stack with a layer of HfO₂, less this stack's.", "check_against_measurements": "This method missed its check: for six elements, differences between mean shifts were 0.32 V off, where 0.25 was allowed and predicting no change gives 0.44. That supports a large change's direction, and not its size. The other quantities are unchecked. No measured shift was compared for Ge. Measured with Sc alone, in other stacks: −0.05 V for a whole film of its oxide, with fixed charge taken out (Adachi et al., ECS Transactions 11(4), 157, 2007).", "limits": "There is no silicon channel, gate metal or fixed charge, and the layer was put at the interface by hand. The potentials have no explicit long-range electrostatics. PET-MAD's energies favour large dipoles more than r²SCAN's do, so it probably exaggerates differences between layers. The slab's free faces can set its gap. The melt's height is fixed by an assumed volume for each oxide, which the added thickness mostly repeats.", "note": "This is one small glass. Its step scatters from glass to glass by 0.6 to 1.2 V, depending on the layer, so only the mean of many is a prediction. A state's shares are as the DFT code divides it among the atoms, and another division would give other shares.", "zero_of_the_shifts": "The blank only adds HfO₂ to HfO₂, which should shift nothing, yet its vacuum step lies 0.26 ± 0.05 V from that of the stack with no layer, for an unknown cause. So the zero of these shifts is unsure by about that much, and those from the blank were mostly more negative than the measured ones. This layer's mean shift is negative from the blank and positive from the stack with no layer, so the calculation doesn't show which way it moves a threshold.", "threshold_shift_of_all_cells_V": {"mean": -0.176, "standard_error": 0.079, "cells": 125, "mean_from_the_stack_with_no_layer": 0.093}, "r2SCAN": {"vacuum_step_hafnia_less_silica_eV": -2.2, "slab_gap_eV": 3.796, "highest_filled_state_shares": {"Si": 0.02, "O": 0.96, "Hf": 0.0, "Ge": 0.02, "Sc": 0.0}, "lowest_empty_state_shares": {"Si": 0.0, "O": 0.39, "Hf": 0.6, "Ge": 0.0, "Sc": 0.0}, "threshold_shift_V": 0.268, "largest_force_left_eV_per_angstrom": 0.096, "dopants": {"Ge": {"effective_coordination_number": 4.1, "oxygen_bond_angstrom": 1.766, "share_of_its_oxygens_on_Si": 0.5, "share_of_its_oxygens_on_Hf": 0.36}, "Sc": {"effective_coordination_number": 4.65, "oxygen_bond_angstrom": 2.051, "share_of_its_oxygens_on_Si": 0.18, "share_of_its_oxygens_on_Hf": 0.82}}, "Si_O_Si_bridges": 40, "oxygens_on_one_Si": 17, "O_O_bonds": 0}, "structure_from_the_learned_potentials": {"cell_angstrom": [10.5, 10.5, 29.0], "elements": "Si O O O O Si Si O O O Si O Si O O Si Si O Si Si O O O O O O O Si O O Si O O O O O O O Si O Si Si O O Si O Si O O O O Si O O O O Si O O O Si O O Si O O Si O O Si Si Si O Hf Hf O O O O O O O O Hf O Hf O O O O O Hf O Hf O Hf O O O O O Hf Hf O O Hf Hf O O O O O Hf Hf O O O O Hf Hf O O O O Hf Hf O O O O Hf Hf O O Hf Hf O Hf Hf O O O Hf O Ge O O O Ge Ge O Sc O O O O Ge O O O Ge O O O O Sc Ge", "tags": "00000101101101110010101010110010110000110110010101101101111000011010010022122212111111222121212112212111221211122211112212211211122222211221221111111111111111111111111", "positions_angstrom": [[2.89, 8.423, 5.832], [7.888, 6.806, 6.18], [8.286, 2.009, 7.159], [9.665, 8.575, 5.684], [4.387, 8.602, 5.257], [8.613, 7.093, 14.777], [6.776, 9.222, 8.714], [4.346, 3.824, 9.453], [3.809, 4.299, 12.69], [8.072, 8.752, 7.85], [3.164, 2.768, 12.57], [2.404, 5.109, 10.684], [1.938, 3.24, 6.899], [6.794, 10.367, 9.764], [0.623, 8.097, 12.189], [8.722, 5.579, 9.961], [1.843, 8.073, 8.373], [3.144, 2.26, 6.42], [9.65, 7.489, 12.001], [1.388, 6.0, 6.374], [8.699, 1.118, 10.736], [4.971, 0.527, 5.667], [4.454, 9.324, 14.113], [1.742, 9.541, 5.475], [9.707, 6.687, 10.614], [8.966, 5.626, 8.369], [7.25, 5.883, 10.577], [10.071, 2.764, 16.664], [0.643, 9.047, 7.832], [0.4, 2.81, 6.595], [10.244, 1.135, 10.27], [2.182, 4.626, 6.136], [6.123, 2.114, 10.632], [9.1, 6.669, 13.279], [7.006, 9.18, 5.422], [5.868, 2.868, 6.111], [1.496, 6.551, 7.906], [10.315, 5.756, 6.076], [1.445, 9.097, 11.207], [6.198, 7.926, 9.493], [8.16, 8.385, 6.256], [7.145, 0.885, 10.933], [1.824, 2.713, 13.456], [10.125, 0.452, 6.204], [8.85, 5.644, 6.745], [2.688, 3.688, 15.508], [0.329, 9.528, 6.294], [2.625, 9.555, 12.218], [4.987, 1.571, 8.171], [0.355, 2.329, 11.145], [3.109, 6.812, 12.914], [9.874, 1.693, 7.176], [0.533, 10.279, 10.646], [3.545, 6.438, 16.598], [2.157, 7.042, 5.397], [4.21, 1.635, 13.097], [6.075, 6.971, 10.767], [4.69, 6.189, 10.898], [2.064, 8.275, 9.944], [5.635, 9.435, 7.587], [4.702, 1.822, 6.578], [6.578, 3.609, 8.473], [3.113, 8.473, 7.449], [3.483, 5.654, 11.82], [2.879, 2.517, 10.977], [1.97, 3.516, 8.484], [2.789, 3.733, 9.878], [10.328, 1.296, 8.661], [8.047, 4.34, 6.281], [5.485, 2.722, 9.247], [7.188, 3.207, 7.003], [5.518, 9.542, 5.974], [3.429, 2.311, 21.916], [10.428, 0.841, 23.309], [1.414, 7.2, 16.415], [6.924, 2.31, 21.92], [5.174, 4.798, 23.685], [5.18, 7.239, 23.736], [5.04, 8.932, 20.008], [5.18, 10.048, 23.682], [1.164, 5.715, 15.224], [3.065, 8.59, 17.978], [8.671, 8.592, 20.068], [3.589, 4.61, 19.627], [0.283, 1.222, 16.708], [10.426, 4.443, 19.23], [10.426, 4.839, 21.728], [10.423, 7.562, 21.923], [10.434, 10.09, 21.724], [0.344, 8.723, 17.641], [1.681, 10.045, 23.679], [4.799, 7.719, 17.844], [3.426, 4.839, 21.73], [2.404, 2.065, 17.115], [10.427, 2.313, 21.922], [6.936, 2.871, 19.421], [9.256, 0.052, 14.413], [3.427, 7.56, 21.926], [8.675, 4.798, 23.684], [1.61, 8.735, 20.136], [6.931, 7.558, 21.917], [6.654, 0.771, 16.955], [9.845, 9.889, 16.14], [9.197, 6.112, 19.606], [1.681, 1.986, 23.732], [3.43, 0.84, 23.307], [7.303, 4.185, 16.514], [8.673, 7.243, 23.743], [0.88, 6.2, 18.399], [5.5, 4.639, 15.755], [8.751, 3.434, 20.13], [3.433, 10.085, 21.725], [6.927, 6.092, 23.312], [8.675, 3.428, 22.211], [3.602, 3.753, 17.793], [0.858, 3.342, 17.655], [8.132, 2.286, 15.924], [7.473, 8.301, 14.474], [6.926, 0.843, 23.311], [8.676, 8.678, 22.208], [7.075, 0.943, 19.128], [1.674, 4.795, 23.684], [8.681, 10.051, 23.676], [6.947, 4.829, 18.498], [3.222, 9.81, 19.538], [1.676, 8.676, 22.208], [9.075, 3.68, 17.644], [8.266, 10.116, 17.205], [2.878, 1.054, 18.729], [5.175, 1.991, 23.738], [5.176, 3.43, 22.21], [5.18, 8.676, 22.209], [1.671, 7.237, 23.738], [6.927, 10.088, 21.727], [10.422, 6.091, 23.314], [7.26, 6.251, 19.794], [1.712, 3.907, 20.066], [1.678, 3.428, 22.208], [3.424, 6.09, 23.315], [5.569, 9.695, 17.572], [8.675, 1.991, 23.738], [6.928, 4.836, 21.729], [10.474, 7.841, 19.35], [6.064, 7.875, 12.132], [1.137, 4.143, 14.346], [8.053, 5.822, 15.602], [5.13, 3.441, 20.137], [6.194, 2.655, 17.539], [3.868, 4.719, 16.265], [7.246, 8.926, 12.839], [10.321, 3.343, 15.19], [6.965, 9.504, 19.388], [3.395, 0.963, 15.81], [6.789, 7.578, 18.47], [8.521, 2.87, 12.882], [6.086, 0.831, 14.995], [9.836, 3.518, 11.956], [4.571, 6.266, 19.263], [2.006, 8.479, 15.0], [9.145, 4.13, 10.467], [2.996, 8.46, 13.558], [6.91, 0.194, 12.452], [0.312, 4.682, 12.829], [8.644, 8.762, 11.811], [9.829, 7.829, 15.59], [7.987, 1.454, 14.041], [4.419, 0.561, 14.457]]}, "structure_after_r2SCAN": {"cell_angstrom": [10.5, 10.5, 29.0], "elements": "Si O O O O Si Si O O O Si O Si O O Si Si O Si Si O O O O O O O Si O O Si O O O O O O O Si O Si Si O O Si O Si O O O O Si O O O O Si O O O Si O O Si O O Si O O Si Si Si O Hf Hf O O O O O O O O Hf O Hf O O O O O Hf O Hf O Hf O O O O O Hf Hf O O Hf Hf O O O O O Hf Hf O O O O Hf Hf O O O O Hf Hf O O O O Hf Hf O O Hf Hf O Hf Hf O O O Hf O Ge O O O Ge Ge O Sc O O O O Ge O O O Ge O O O O Sc Ge", "tags": "00000101101101110010101010110010110000110110010101101101111000011010010022122212111111222121212112212111221211122211112212211211122222211221221111111111111111111111111", "positions_angstrom": [[2.89, 8.423, 5.832], [7.888, 6.806, 6.18], [8.286, 2.009, 7.159], [9.665, 8.575, 5.684], [4.387, 8.602, 5.257], [8.7, 7.217, 14.699], [6.776, 9.222, 8.714], [4.353, 3.851, 9.414], [3.747, 4.39, 12.71], [8.072, 8.752, 7.85], [3.157, 2.84, 12.554], [2.452, 5.199, 10.627], [1.938, 3.24, 6.899], [6.881, 10.406, 9.718], [0.658, 8.199, 12.19], [8.793, 5.642, 9.958], [1.843, 8.073, 8.373], [3.144, 2.26, 6.42], [9.71, 7.56, 11.937], [1.388, 6.0, 6.374], [8.718, 1.21, 10.773], [4.971, 0.527, 5.667], [4.578, 9.464, 14.025], [1.742, 9.541, 5.475], [9.821, 6.743, 10.563], [8.966, 5.626, 8.369], [7.356, 5.985, 10.622], [10.014, 2.844, 16.53], [0.643, 9.047, 7.832], [0.4, 2.81, 6.595], [10.258, 1.189, 10.27], [2.182, 4.626, 6.136], [6.114, 2.128, 10.617], [9.155, 6.737, 13.216], [7.006, 9.18, 5.422], [5.868, 2.868, 6.111], [1.496, 6.551, 7.906], [10.315, 5.756, 6.076], [1.483, 9.169, 11.182], [6.182, 7.961, 9.518], [8.16, 8.385, 6.256], [7.162, 0.926, 10.89], [1.828, 2.733, 13.454], [10.125, 0.452, 6.204], [8.85, 5.644, 6.745], [2.756, 3.804, 15.417], [0.329, 9.528, 6.294], [2.688, 9.659, 12.148], [4.987, 1.571, 8.171], [0.391, 2.382, 11.128], [3.188, 6.942, 12.834], [9.874, 1.693, 7.176], [0.55, 10.338, 10.64], [3.642, 6.567, 16.523], [2.157, 7.042, 5.397], [4.271, 1.756, 13.039], [6.123, 7.003, 10.786], [4.787, 6.148, 10.913], [2.079, 8.305, 9.94], [5.635, 9.435, 7.587], [4.702, 1.822, 6.578], [6.578, 3.609, 8.473], [3.113, 8.473, 7.449], [3.509, 5.725, 11.787], [2.886, 2.6, 10.966], [1.97, 3.516, 8.484], [2.803, 3.796, 9.851], [10.328, 1.296, 8.661], [8.047, 4.34, 6.281], [5.476, 2.732, 9.231], [7.188, 3.207, 7.003], [5.518, 9.542, 5.974], [3.478, 2.534, 21.788], [10.477, 1.063, 23.181], [1.502, 7.338, 16.306], [6.973, 2.533, 21.792], [5.222, 5.02, 23.558], [5.228, 7.462, 23.609], [5.088, 9.128, 19.898], [5.229, 10.27, 23.554], [1.303, 5.848, 15.128], [3.136, 8.746, 17.874], [8.769, 8.823, 19.953], [3.625, 4.777, 19.5], [0.351, 1.329, 16.541], [10.471, 4.612, 19.068], [10.474, 5.061, 21.601], [10.472, 7.784, 21.796], [10.483, 10.312, 21.597], [0.426, 8.866, 17.531], [1.73, 10.267, 23.552], [4.863, 7.874, 17.76], [3.475, 5.062, 21.602], [2.402, 2.192, 16.974], [10.475, 2.536, 21.795], [6.986, 3.04, 19.265], [9.337, 0.111, 14.288], [3.476, 7.782, 21.798], [8.723, 5.021, 23.556], [1.664, 8.928, 20.014], [6.98, 7.78, 21.789], [6.756, 0.871, 16.873], [9.919, 9.999, 16.038], [9.218, 6.302, 19.443], [1.73, 2.209, 23.604], [3.478, 1.063, 23.179], [7.367, 4.331, 16.381], [8.722, 7.465, 23.616], [0.954, 6.351, 18.302], [5.558, 4.761, 15.626], [8.764, 3.668, 20.009], [3.482, 10.307, 21.597], [6.976, 6.314, 23.185], [8.724, 3.651, 22.083], [3.633, 3.904, 17.69], [0.829, 3.407, 17.581], [8.37, 2.319, 15.902], [7.561, 8.415, 14.417], [6.975, 1.065, 23.183], [8.725, 8.9, 22.08], [7.182, 1.113, 19.004], [1.723, 5.017, 23.557], [8.73, 10.274, 23.548], [6.954, 5.002, 18.314], [3.273, 9.993, 19.41], [1.725, 8.898, 22.08], [9.086, 3.86, 17.541], [8.342, 10.181, 17.109], [2.905, 1.222, 18.6], [5.223, 2.214, 23.611], [5.225, 3.653, 22.083], [5.229, 8.899, 22.082], [1.719, 7.459, 23.61], [6.976, 10.31, 21.6], [10.471, 6.313, 23.186], [7.289, 6.364, 19.662], [1.752, 4.085, 19.948], [1.726, 3.651, 22.081], [3.473, 6.312, 23.188], [5.63, 9.86, 17.478], [8.724, 2.213, 23.61], [6.977, 5.058, 21.601], [10.53, 8.01, 19.237], [6.081, 7.923, 12.14], [1.221, 4.254, 14.286], [8.115, 5.982, 15.548], [5.189, 3.627, 20.004], [6.289, 2.784, 17.377], [3.934, 4.847, 16.163], [7.285, 8.987, 12.773], [10.367, 3.556, 15.135], [7.038, 9.673, 19.309], [3.506, 1.082, 15.752], [6.845, 7.758, 18.405], [8.621, 3.02, 12.913], [6.186, 1.026, 14.917], [9.928, 3.61, 11.94], [4.652, 6.424, 19.181], [2.144, 8.614, 14.924], [9.198, 4.192, 10.469], [3.12, 8.586, 13.475], [6.946, 0.243, 12.413], [0.447, 4.786, 12.747], [8.654, 8.788, 11.715], [9.941, 7.933, 15.484], [8.092, 1.52, 13.949], [4.517, 0.697, 14.392]]}, "run_times": ["melt and quench of 2 cells with the learned potential PET-MAD, 64 runs (167 atoms): 2,068 to 11,118 s each on 4 vCPUs (AMD EPYC, Intel Xeon).", "r²SCAN relaxation, 128 runs (167 atoms): 99 to 1,210 s each on 16 vCPUs (AMD EPYC, Intel Xeon).", "HSE06 single point, 4 runs (167 atoms): 429 to 736 s each on 16 vCPUs (AMD EPYC)."]}